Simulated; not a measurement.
{"material": "amorphous Ba₃₉Al₃₄Si₂₇ oxide", "family": "silicate glasses and oxynitrides", "design": {"base": "Si", "second": "Ba", "second_percent": 39, "third": "Al", "third_percent": 34, "fourth": null, "fourth_percent": 0, "nitrogen": 0}, "nominal_atomic_percent": {"Al": 13.93, "Ba": 15.98, "O": 59.02, "Si": 11.07}, "method": "One cell of this glass, which learned potentials quenched from the melt and DFT then relaxed. One cell's values scatter about the glass's. Springs kept the hot anions from pairing. So fast a quench leaves more disorder than a real glass has, and the composition may really crystallise or unmix. VASP then calculated the cells in r²SCAN+rVV10 at one k-point, without spin. A cell counts as relaxed if no force is over 0.15 eV/Å. A learned potential proposes how the ions follow a strain or a field, and directions in which it slides are pinned. That can leave one cell's modulus a fifth too high. The moduli are Voigt's averages, an upper bound. Neighbours are counted within 1.32 times the cation's usual distance to its three nearest anions, and their means are over the cations. The mean bond length averages each kind of bond's median. The formation energy is from the elements' crystals and molecules, whose runs had their own cutoff and k-meshes, with no correction. The electrons' responses are plain r²SCAN's. The spectrum is of independent electrons on a finer mesh, with the empty bands raised by HSE06's shift. Tauc's line is fitted where α is 30,000 to 200,000 per cm, and no gap is given where it ends well below the cells' lowest transitions. The index is at 633 nm, from ε∞ in a finite field, with that spectrum's dispersion.", "check_against_measurements": {"summary": "Against measurements on dense films and bulk glasses of oxides and oxynitrides, this method's mean error, and its root-mean-square error in a change, were: density 1% low and 5% (45 cases); Young's modulus 18% low and 21% (29 cases); index 1% high and 3% (34 cases); dielectric constant κ 3% low and 37% (76 cases); Tauc gap 13% low and 23% (31 cases, and 1 with no value). Over amorphous materials of all sorts, they were 1% high and 2% for 50 bond lengths, and 1% high and 13% for 53 coordination numbers. No formation energy or thermal conductivity was compared.", "properties": {"density": {"bar": "met", "least_change_taken_as_resolved": "12%"}, "Young's modulus": {"bar": "missed, with an error in a change of 21% (23% among films), against a bar of 11% and 64% for predicting no change", "least_change_taken_as_resolved": "26%"}, "refractive index": {"bar": "missed, with an error in a change of 4.1% among films, against a bar of 3.5% and 19% for predicting no change", "least_change_taken_as_resolved": "7%"}, "dielectric constant κ": {"bar": "missed, with an error in a change of 37% (45% among films), against a bar of 15% and 90% for predicting no change", "least_change_taken_as_resolved": "45%"}, "Tauc gap": {"bar": "missed, with an error in a change of 23%, against a bar of 9% and 39% for predicting no change", "least_change_taken_as_resolved": "26%"}, "mean bond length": {"bar": "missed, with an error in a change of 2.7% among films, against a bar of 2% and 22% for predicting no change", "least_change_taken_as_resolved": "4%"}, "mean coordination number": {"bar": "missed, with an error in a change of 13% (15% among films), against a bar of 10% and 69% for predicting no change", "least_change_taken_as_resolved": "17%"}}}, "atoms_in_the_cell": {"Al": 14, "Ba": 16, "O": 59, "Si": 11}, "density_g_per_cm3": 3.951, "youngs_modulus_gpa": 52.272, "mean_coordination": 5.341, "mean_bond_length_angstrom": 2.288, "formation_energy_ev_per_atom": -3.206, "static_dielectric_constant": 10.123, "refractive_index": 1.669, "tauc_gap_ev": 5.412, "bulk_modulus_gpa": 43.968, "shear_modulus_gpa": 20.076, "electronic_dielectric_constant": 2.733, "hse06_gap_between_levels_at_gamma_ev": 4.813, "failures": [], "structure_from_the_learned_potential": {"cubic_cell_side_angstrom": 11.768, "positions_angstrom": {"Al": [[0.489, 3.913, 2.352], [7.003, 7.049, 10.391], [10.188, 9.34, 2.257], [9.094, 5.651, 8.348], [3.178, 8.715, 2.714], [1.574, 3.887, 6.327], [3.668, 2.367, 7.986], [5.822, 6.71, 1.593], [4.948, 10.011, 4.743], [0.628, 5.85, 8.581], [5.363, 3.525, 2.587], [5.467, 0.387, 5.845], [8.703, 4.208, 10.368], [5.94, 3.731, 0.079]], "Ba": [[6.065, 8.237, 7.292], [8.687, 4.784, 2.41], [9.381, 11.253, 5.529], [9.888, 0.317, 11.362], [3.677, 6.597, 5.152], [1.16, 9.942, 11.721], [2.768, 2.009, 11.515], [2.773, 10.853, 8.024], [10.635, 7.375, 10.89], [7.113, 0.751, 2.813], [5.138, 9.65, 11.646], [7.199, 3.177, 6.004], [11.077, 2.255, 7.955], [2.919, 5.871, 0.439], [11.01, 7.3, 5.823], [2.559, 0.284, 3.418]], "O": [[5.992, 6.061, 9.155], [10.78, 7.703, 2.712], [3.502, 9.204, 4.364], [8.546, 9.519, 2.934], [0.856, 7.349, 0.768], [0.556, 0.374, 1.521], [3.437, 6.157, 9.539], [6.258, 6.153, 5.487], [10.732, 9.452, 7.118], [10.71, 6.245, 8.306], [8.276, 6.522, 7.11], [4.669, 4.273, 10.761], [8.267, 8.105, 11.408], [6.043, 4.939, 1.428], [0.16, 3.276, 5.509], [3.279, 8.893, 9.995], [4.338, 7.503, 2.134], [10.163, 4.331, 11.371], [0.567, 5.585, 2.772], [10.526, 9.694, 0.602], [0.236, 10.562, 9.296], [3.915, 4.72, 2.841], [2.804, 4.183, 5.14], [11.642, 2.237, 10.536], [1.843, 2.979, 2.937], [9.035, 3.895, 8.644], [0.638, 4.718, 9.93], [1.276, 7.392, 9.141], [5.781, 7.136, 11.669], [0.811, 3.883, 0.614], [5.17, 2.508, 1.08], [6.316, 9.097, 4.264], [3.436, 7.955, 7.527], [4.27, 2.428, 3.674], [6.919, 8.708, 9.533], [1.684, 7.868, 3.175], [3.46, 1.226, 9.345], [8.778, 5.15, 4.941], [7.518, 3.392, 11.269], [1.999, 2.659, 7.468], [4.455, 3.987, 8.197], [3.166, 10.081, 1.626], [1.223, 5.458, 6.997], [6.905, 3.208, 3.355], [11.131, 10.453, 3.274], [8.386, 7.74, 4.871], [7.198, 7.207, 2.561], [9.681, 0.637, 2.19], [8.419, 5.953, 10.002], [11.629, 1.04, 4.053], [9.618, 2.12, 5.348], [4.591, 1.547, 6.747], [4.97, 11.641, 4.161], [10.791, 3.315, 3.096], [5.048, 10.499, 6.456], [7.14, 0.69, 5.548], [9.965, 0.013, 8.092], [7.594, 10.752, 11.136], [9.51, 9.606, 9.553]], "Si": [[7.586, 8.402, 3.579], [2.888, 7.647, 9.01], [10.927, 2.49, 4.513], [10.619, 10.34, 8.471], [11.166, 0.211, 2.653], [4.704, 5.104, 9.329], [7.852, 6.296, 5.538], [3.143, 3.57, 3.697], [0.502, 7.145, 2.338], [11.66, 3.761, 11.022], [8.128, 9.417, 10.448]]}}, "structure_relaxed_by_dft": {"cubic_cell_side_angstrom": 11.718, "positions_angstrom": {"Al": [[0.508, 3.882, 2.345], [6.959, 7.013, 10.352], [10.153, 9.319, 2.192], [9.067, 5.623, 8.302], [3.131, 8.669, 2.735], [1.578, 3.871, 6.329], [3.618, 2.34, 8.019], [5.785, 6.653, 1.608], [4.914, 9.958, 4.721], [0.65, 5.858, 8.536], [5.376, 3.504, 2.6], [5.429, 0.38, 5.838], [8.678, 4.193, 10.334], [5.911, 3.677, 0.082]], "Ba": [[6.084, 8.184, 7.257], [8.672, 4.747, 2.34], [9.329, 11.195, 5.458], [9.818, 0.342, 11.256], [3.592, 6.564, 5.191], [1.191, 9.947, 11.617], [2.669, 1.924, 11.587], [2.866, 10.812, 8.012], [10.605, 7.366, 10.831], [7.029, 0.715, 2.766], [5.141, 9.566, 11.709], [7.2, 3.173, 5.956], [11.006, 2.206, 7.907], [2.908, 5.818, 0.425], [10.989, 7.239, 5.738], [2.504, 0.254, 3.45]], "O": [[5.972, 6.03, 9.099], [10.709, 7.671, 2.64], [3.45, 9.161, 4.389], [8.526, 9.497, 2.877], [0.908, 7.378, 0.761], [0.575, 0.447, 1.487], [3.417, 6.125, 9.495], [6.238, 6.104, 5.404], [10.624, 9.383, 7.047], [10.68, 6.218, 8.241], [8.236, 6.472, 7.059], [4.656, 4.242, 10.718], [8.219, 8.069, 11.379], [6.02, 4.889, 1.432], [0.167, 3.281, 5.493], [3.291, 8.86, 10.015], [4.306, 7.485, 2.128], [10.133, 4.358, 11.348], [0.562, 5.562, 2.726], [10.497, 9.687, 0.541], [0.209, 10.533, 9.209], [3.918, 4.699, 2.849], [2.816, 4.129, 5.152], [11.57, 2.254, 10.469], [1.864, 2.949, 2.93], [9.011, 3.871, 8.613], [0.654, 4.754, 9.907], [1.275, 7.405, 9.112], [5.739, 7.056, 11.628], [0.831, 3.851, 0.612], [5.16, 2.464, 1.104], [6.258, 9.099, 4.115], [3.453, 7.961, 7.525], [4.307, 2.412, 3.701], [6.848, 8.683, 9.521], [1.641, 7.829, 3.227], [3.405, 1.224, 9.396], [8.813, 5.177, 4.865], [7.5, 3.361, 11.233], [1.954, 2.646, 7.488], [4.428, 3.953, 8.151], [3.122, 10.054, 1.664], [1.277, 5.473, 6.958], [6.931, 3.175, 3.337], [11.124, 10.419, 3.195], [8.321, 7.768, 4.863], [7.189, 7.159, 2.529], [9.631, 0.647, 2.147], [8.389, 5.936, 9.957], [11.565, 1.036, 4.035], [9.575, 2.119, 5.347], [4.477, 1.435, 6.79], [4.902, 11.594, 4.163], [10.754, 3.298, 3.079], [5.081, 10.418, 6.429], [7.091, 0.696, 5.509], [9.848, 11.713, 8.017], [7.551, 10.723, 11.124], [9.443, 9.56, 9.503]], "Si": [[7.559, 8.381, 3.524], [2.892, 7.635, 9.003], [10.878, 2.494, 4.505], [10.535, 10.284, 8.398], [11.123, 0.24, 2.603], [4.686, 5.068, 9.288], [7.833, 6.276, 5.475], [3.161, 3.538, 3.706], [0.499, 7.127, 2.314], [11.622, 3.774, 10.972], [8.076, 9.384, 10.421]]}}, "run_times": ["melt and quench on the learned potential PET-MAD-S 1.6 (with VASP's single points, to correct its pressure), 6 runs (100 atoms): 5,458 to 8,655 s each on 4 vCPUs (AMD EPYC).", "r²SCAN+rVV10 relaxation in VASP, 6 runs (100 atoms): 306 to 1,330 s each on 16 vCPUs (AMD EPYC, Intel Xeon).", "r²SCAN response to a field in VASP, 4 runs (100 atoms): 1,039 to 2,629 s each on 16 vCPUs (AMD EPYC).", "r²SCAN+rVV10 force constants in VASP, 4 runs (100 atoms): 599 to 977 s each on 16 vCPUs (AMD EPYC, Intel Xeon).", "r²SCAN+rVV10 elastic constants in VASP, 6 runs (100 atoms): 780 to 2,576 s each on 16 vCPUs (AMD EPYC, Intel Xeon).", "HSE06 levels in VASP, 4 runs (100 atoms): 219 to 273 s each on 16 vCPUs (AMD EPYC, Intel Xeon).", "r²SCAN optical spectrum in VASP, 4 runs (100 atoms): 598 to 1,047 s each on 16 vCPUs (AMD EPYC, Intel Xeon)."]}